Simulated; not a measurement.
{"formula": "MgZn7Se8", "space_group": "F-43m", "property": "a dopant's or impurity's charge states, levels and formation energy", "of": {"defect": "Pb on Zn's site", "site": ["Zn", "4b", 0.5, 0.5, 0.5]}, "series": ["Guests on Zn's site in MgZn7Se8 (F-43m)", "Pb on Zn's site in different crystals"], "results": {"r²SCAN": {"method": {"name": "r²SCAN supercell at one k-point, searched from several starting structures in PBEsol, corrected for its size, and set against HSE06's band edges, with the energies of the states that are stable or nearly so from a larger supercell of 128 atoms", "program": "VASP 6.6.1 for the supercells and the alignment of the band edges, and our DFT code for the host's permittivities, gap in HSE06 and competing phases, with our own scripts for the search, the relaxations and the size correction", "known_error": "As it's run here, against 16 measured levels of s and p elements on a site (12 in Si or Ge), this method was 0.09 eV off on average, or 7% of the gap (34% at worst), where guessing mid-gap is 31% off. That passed our mark. It gave no value for 2 more. The tests of the method as it's run here weren't blind: the calculation, and our rules for which values count, were refined after results on those cases had been seen, though nothing was fitted to them. Formation energies were checked only for 8 interstitial 3d metals in Si, and were 0.43 eV (16%) from measured ones on average, and mostly too low.", "formation_energies": "They are VASP's, all raised by 0.05 eV, which is our DFT code's difference from it on single points at a charge of 0, each with its own elements. That is because VASP's PAW files here are lighter."}, "values": {"host_band_gap_in_HSE06_eV": 2.5, "stable_charges": [2, 1, 0], "further_charges_may_be_stable": true, "transition_levels": [{"charges": "+2/+1", "above_valence_band_eV": 0.35, "below_conduction_band_eV": 2.14}, {"charges": "+1/0", "above_valence_band_eV": 0.98, "below_conduction_band_eV": 1.51}], "formation_energy_with_fermi_level_at_valence_band_top_eV": {"+2": -0.04, "+1": 0.31, "0": 1.29}, "formation_energy_with_fermi_level_in_mid_gap_eV": 1.29, "growth_for_these_energies": {"favours_the_defect": "most", "chemical_potentials_from_elements_at_0_K_eV": {"Pb": 0.0, "Zn": -0.36}, "in_equilibrium_with": ["the phases into which the crystal would decompose, in its place", "solid PbSe from the Materials Project", "solid ZnSe from the Materials Project"]}, "unpaired_electrons": {"+2": 0, "+1": 1, "0": 0}}, "bader_charges": {"method": "Bader's partition of r²SCAN's density in our DFT code, on VASP's structures and spins, in units of e. They are usually much smaller than formal charges.", "by_the_cell's_charge": {"+2": {"guest": 1.03, "atom_that_it_replaces": 0.84, "nearest_neighbours": [{"element": "Se", "count": 4, "mean_charge": -0.67, "in_the_perfect_crystal": -0.84}]}, "+1": {"guest": 0.94, "atom_that_it_replaces": 0.84, "nearest_neighbours": [{"element": "Se", "count": 4, "mean_charge": -0.76, "in_the_perfect_crystal": -0.84}]}, "0": {"guest": 0.9, "atom_that_it_replaces": 0.84, "nearest_neighbours": [{"element": "Se", "count": 4, "mean_charge": -0.86, "in_the_perfect_crystal": -0.84}]}}}, "second_code": {"method": "Our DFT code repeated the stable states in r²SCAN as single points on VASP's structures and spins, with its own PAW files and its own energies of the elements. It then searched each for a lower electronic state, with the spin free and the atoms held. The structures, the band edges, any change in a larger supercell and any hydrogen-like estimate are taken from the first calculation, so those aren't checked.", "levels_above_valence_band": {"(+2/+1)": {"VASP_eV": 0.35, "dft_eV": 0.37, "difference_as_percent_of_the_gap": 0.5}, "(+1/0)": {"VASP_eV": 0.98, "dft_eV": 0.99, "difference_as_percent_of_the_gap": 0.4}}, "formation_energy_from_the_elements_in_mid_gap": {"VASP_eV": 1.6, "dft_eV": 1.65, "difference_as_percent": 3.1}, "search_by_charge": {"+2": "It found no state more than 0.05 eV lower.", "+1": "It found no state more than 0.05 eV lower.", "0": "It found no state more than 0.05 eV lower."}}, "g0w0": {"method": "Our DFT code ran G₀W₀ from r²SCAN, without spin–orbit coupling, on the host's own cell, with a k-mesh of 2×2×2, and on the defect's closed shells, with the supercell's 64 sites and one k-point. A closed shell's quasiparticle gives the level with the atoms held, and our own code corrects that for the cell's size, taking its charge as a point. VASP's energy of the relaxation that follows is added where an electron leaves, and subtracted where one arrives. A level that takes several electrons at once is the mean of its steps. These levels weren't converged in the cell's size or checked against measurements, and a d or f level can depend strongly on the functional from which G₀W₀ starts.", "host's_gap_eV": 2.88, "levels": {"(+2/+1)": {"r²SCAN's_level_as_percent_of_HSE06's_gap": 14, "G₀W₀'s_level_above_its_valence_band_eV": 0.54, "as_percent_of_its_gap": 19, "steps": [{"from_charge": 2, "to_charge": 1, "G₀W₀'s_level_with_the_atoms_held_eV": 1.0, "r²SCAN's_relaxation_energy_eV": 0.38, "change_in_a_larger_supercell_eV": -0.08}]}, "(+1/0)": {"r²SCAN's_level_as_percent_of_HSE06's_gap": 39, "G₀W₀'s_level_above_its_valence_band_eV": 1.13, "as_percent_of_its_gap": 39, "steps": [{"from_charge": 0, "to_charge": 1, "G₀W₀'s_level_with_the_atoms_held_eV": 0.84, "r²SCAN's_relaxation_energy_eV": 0.26, "change_in_a_larger_supercell_eV": 0.02}]}}}}, "HSE06": {"method": {"name": "HSE06 supercell at one k-point, with the atoms relaxed from where r²SCAN left them after a search in PBEsol, and corrected for its size, with r²SCAN's changes of energy in a larger supercell of 128 atoms", "program": "Our DFT code, after the semilocal runs in VASP 6.6.1, with our own scripts for the search, the relaxations and the size correction", "known_error": "As it's run here, against 18 measured levels of s and p elements on a site (13 in Si or Ge), this method was 0.08 eV off on average, or 9% of the gap (36% at worst), and mostly too high, where guessing mid-gap is 32% off. That passed our mark. The tests of the method as it's run here weren't blind: the calculation, and our rules for which values count, were refined after results on those cases had been seen, though nothing was fitted to them."}, "values": {"host_band_gap_eV": 2.5, "stable_charges": [2, 1, 0], "further_charges_may_be_stable": true, "transition_levels": [{"charges": "+2/+1", "above_valence_band_eV": 0.42, "below_conduction_band_eV": 2.07}, {"charges": "+1/0", "above_valence_band_eV": 1.0, "below_conduction_band_eV": 1.49}], "capture_of_a_carrier": {"charge_before": 1, "captures": "electron", "zero_phonon_line_eV": 1.49, "relaxation_energy_eV": 0.31, "mean_phonon_energy_meV": 24, "huang_rhys_factor": 13.3, "classical_barrier_to_nonradiative_capture_eV": 1.1, "emission_peak_if_radiative_eV": 1.18, "emission_width_at_300_K_eV": 0.31}}}, "DD-RSH-CAM": {"method": {"name": "DD-RSH-CAM supercell at one k-point, with the atoms relaxed from where r²SCAN left them after a search in PBEsol, and corrected for its size, with r²SCAN's changes of energy in a larger supercell of 128 atoms", "program": "Our DFT code, after the semilocal runs in VASP 6.6.1, with our own scripts for the search, the relaxations and the size correction", "known_error": "As it's run here, against 16 measured levels of s and p elements on a site (13 in Si or Ge), this method was 0.10 eV off on average, or 10% of the gap (42% at worst), and mostly too high, where guessing mid-gap is 31% off. That passed our mark. It gave no value for 2 more. The tests of the method as it's run here weren't blind: the calculation, and our rules for which values count, were refined after results on those cases had been seen, though nothing was fitted to them."}, "values": {"host_band_gap_eV": 3.2, "stable_charges": [2, 1, 0], "further_charges_may_be_stable": true, "transition_levels": [{"charges": "+2/+1", "above_valence_band_eV": 0.82, "below_conduction_band_eV": 2.38}, {"charges": "+1/0", "above_valence_band_eV": 1.4, "below_conduction_band_eV": 1.8}]}}}, "formation_energy_from_the_elements_in_mid_gap": {"about": "The guest comes from its element at 0 K, and any atom that it replaces returns to its own, so no compound limits their chemical potentials. The Fermi level is in the middle of HSE06's gap, and each method has its own lowest charge there. The elements have r²SCAN's structures and magnetic orders in each method, but for weak moments and moves worth under 0.05 eV, and any change that r²SCAN found in a larger supercell is added in each. Unless it's noted otherwise, the r²SCAN and rev-vdW-DF2 values are VASP's, shifted by our DFT code's difference from it on single points in r²SCAN. The HSE06 value comes from the same code and supercells as its levels, with no dispersion forces. The rev-vdW-DF2 value comes from single points in VASP on r²SCAN's structures and spins, at each charge within 0.5 eV of the lowest in r²SCAN. HSE06's and rev-vdW-DF2's formation energies haven't been checked against measurements.", "r²SCAN": {"program": "VASP, shifted towards our DFT code", "charge": 0, "energy_eV": 1.65}, "HSE06": {"program": "our DFT code", "charge": 0, "energy_eV": 1.97, "by_charge_with_fermi_level_at_valence_band_top_eV": {"+2": 0.54, "+1": 0.96, "0": 1.97}}, "rev-vdW-DF2": {"program": "VASP, shifted towards our DFT code", "charge": 0, "energy_eV": 1.7}, "agreement": {"on_the_sign": "they agree", "spread_eV": 0.32, "spread_as_percent_of_the_mean_size": 18}}, "explaining_quantities": {"about": "These are for the first supercell, and the charges that came out stable, except those whose energy is only an estimate. Each functional relaxes from the last one's structure, and stops once it's predicted to gain under 8 meV more (16 in r²SCAN, after its first step), so distances may be a few hundredths of an Å off its own minimum, or still the last one's. One k-point can split bonds that should be equal, by as much as 6% for a soft centre in a narrow gap, and so a splitting of that size doesn't show a real distortion. A guest's move off its site may be false too. Orbitals are Kohn–Sham ones at the supercell's one k-point, which misses the band edges, and count from that functional's own valence-band top with no correction for the cell's charge, so they aren't transition levels. The nearest atoms needn't all be bonded.", "host_band_edges_on_r²SCAN's_structure_with_the_mean_potentials_aligned": {"r²SCAN": {"valence_band_top_eV": 0.0, "conduction_band_bottom_eV": 1.95}, "HSE06": {"valence_band_top_eV": -0.34, "conduction_band_bottom_eV": 2.16}}, "host_static_permittivity_in_r²SCAN_principal_values": [9.2, 9.2, 9.2], "r²SCAN": {"moments_and_shares": "within VASP's atomic spheres", "nearest_atoms_of_the_replaced_atom_Å": {"Se": [2.47, 2.47, 2.47, 2.47]}, "by_charge": {"+2": {"nearest_atoms_Å": {"Se": [2.66, 2.66, 2.66, 2.66]}, "guest_off_its_site_Å": 0.05, "largest_move_of_a_host_atom_Å": 0.24, "the_cell's_moment_μB": 0, "highest_filled_orbital": {"eV": -0.21, "percent_on_the_guest": 0}, "lowest_empty_orbital": {"eV": 0.68, "percent_on_the_guest": 22}}, "+1": {"no_atom_moved_in_this_functional": true, "nearest_atoms_Å": {"Se": [2.78, 2.78, 2.78, 2.79]}, "guest_off_its_site_Å": 0.02, "largest_move_of_a_host_atom_Å": 0.34, "the_cell's_moment_μB": 1, "moment_on_the_guest_μB": 0.1, "highest_filled_orbital": {"eV": 0.39, "percent_on_the_guest": 19}, "lowest_empty_orbital": {"eV": 0.81, "percent_on_the_guest": 20}}, "0": {"no_atom_moved_in_this_functional": true, "nearest_atoms_Å": {"Se": [2.85, 2.85, 2.86, 2.86]}, "guest_off_its_site_Å": 0.15, "largest_move_of_a_host_atom_Å": 0.45, "the_cell's_moment_μB": 0, "highest_filled_orbital": {"eV": 0.71, "percent_on_the_guest": 18}, "lowest_empty_orbital": {"eV": 2.85, "percent_on_the_guest": 1}}}}, "HSE06": {"moments_and_shares": "Hirshfeld's and Voronoi's, in our DFT code", "nearest_atoms_of_the_replaced_atom_Å": {"Se": [2.47, 2.47, 2.47, 2.47]}, "by_charge": {"+2": {"nearest_atoms_Å": {"Se": [2.65, 2.65, 2.65, 2.65]}, "guest_off_its_site_Å": 0.04, "largest_move_of_a_host_atom_Å": 0.22, "the_cell's_moment_μB": 0, "highest_filled_orbital": {"eV": -0.24, "percent_on_the_guest": 0}, "lowest_empty_orbital": {"eV": 1.28, "percent_on_the_guest": 18}}, "+1": {"nearest_atoms_Å": {"Se": [2.76, 2.76, 2.76, 2.76]}, "guest_off_its_site_Å": 0.02, "largest_move_of_a_host_atom_Å": 0.31, "the_cell's_moment_μB": 1, "moment_on_the_guest_μB": 0.12, "highest_filled_orbital": {"eV": 0.61, "percent_on_the_guest": 16}, "lowest_empty_orbital": {"eV": 1.41, "percent_on_the_guest": 16}}, "0": {"nearest_atoms_Å": {"Se": [2.82, 2.83, 2.83, 2.85]}, "guest_off_its_site_Å": 0.13, "largest_move_of_a_host_atom_Å": 0.43, "the_cell's_moment_μB": 0, "highest_filled_orbital": {"eV": 0.88, "percent_on_the_guest": 15}, "lowest_empty_orbital": {"eV": 3.42, "percent_on_the_guest": 2}}}}, "DD-RSH-CAM": {"moments_and_shares": "Hirshfeld's and Voronoi's, in our DFT code", "nearest_atoms_of_the_replaced_atom_Å": {"Se": [2.47, 2.47, 2.47, 2.47]}, "by_charge": {"+2": {"nearest_atoms_Å": {"Se": [2.63, 2.63, 2.63, 2.63]}, "guest_off_its_site_Å": 0.04, "largest_move_of_a_host_atom_Å": 0.2, "the_cell's_moment_μB": 0, "highest_filled_orbital": {"eV": -0.26, "percent_on_the_guest": 0}, "lowest_empty_orbital": {"eV": 1.89, "percent_on_the_guest": 19}}, "+1": {"nearest_atoms_Å": {"Se": [2.75, 2.75, 2.75, 2.76]}, "guest_off_its_site_Å": 0.02, "largest_move_of_a_host_atom_Å": 0.31, "the_cell's_moment_μB": 1, "moment_on_the_guest_μB": 0.12, "highest_filled_orbital": {"eV": 0.76, "percent_on_the_guest": 17}, "lowest_empty_orbital": {"eV": 1.98, "percent_on_the_guest": 17}}, "0": {"nearest_atoms_Å": {"Se": [2.84, 2.84, 2.84, 2.84]}, "guest_off_its_site_Å": 0.15, "largest_move_of_a_host_atom_Å": 0.44, "the_cell's_moment_μB": 0, "highest_filled_orbital": {"eV": 1.03, "percent_on_the_guest": 15}, "lowest_empty_orbital": {"eV": 4.09, "percent_on_the_guest": 3}}}}}, "structure": {"host": {"relaxed_in": "r²SCAN", "relaxed_by": "our DFT code", "cell": {"a": 11.404}, "sites": [["Mg", "4a", 0, 0, 0], ["Zn", "4b", 0.5, 0.5, 0.5], ["Zn", "24g", 0.0001, 0.25, 0.25], ["Se", "16e", 0.128, 0.128, 0.128], ["Se", "16e", 0.6251, 0.6251, 0.6251]], "starting_structure": "an ordered model of a disordered alloy, made by putting other elements into a structure from the Materials Project or the Crystallography Open Database and relaxing it with the learned potential PET-OMat"}, "defect_in_r²SCAN": {"supercell_vectors_Å": [[0.0, 11.404, 0.0], [-11.404, 0.0, 0.0], [0.0, 0.0, 11.404]], "the_16_nearest_atoms_from_the_guest_by_charge_Å": {"+2": [["Se", 1.57, 1.56, 1.47], ["Se", 1.57, -1.47, -1.57], ["Se", -1.47, 1.56, -1.57], ["Se", -1.53, -1.54, 1.54], ["Zn", -0.02, 2.95, 2.89], ["Zn", -0.01, -2.89, -2.95], ["Zn", -2.92, 0.08, 2.92], ["Zn", -2.89, 2.95, 0.02], ["Zn", 2.95, -0.02, 2.89], ["Zn", 2.96, -2.89, 0.02], ["Zn", -2.92, -2.93, -0.08], ["Zn", 0.08, -2.92, 2.93], ["Zn", -2.9, -0.02, -2.96], ["Zn", 2.96, 2.96, -0.11], ["Zn", 0.11, 2.96, -2.96], ["Zn", 2.96, 0.11, -2.97]], "+1": [["Se", 1.61, 1.61, 1.58], ["Se", -1.58, 1.61, -1.62], ["Se", 1.61, -1.59, -1.62], ["Se", -1.61, -1.61, 1.61], ["Zn", -2.92, 0.04, 2.91], ["Zn", 0.05, -2.92, 2.91], ["Zn", -2.91, -2.92, -0.05], ["Zn", -0.02, 2.93, 2.91], ["Zn", 2.93, -0.02, 2.91], ["Zn", 2.93, -2.91, 0.02], ["Zn", -2.91, 2.93, 0.02], ["Zn", -2.91, -0.02, -2.93], ["Zn", -0.02, -2.91, -2.93], ["Zn", 2.93, 2.93, -0.05], ["Zn", 0.05, 2.93, -2.93], ["Zn", 2.93, 0.05, -2.93]], "0": [["Se", 1.57, 1.57, 1.78], ["Se", 1.55, -1.79, -1.59], ["Se", -1.79, 1.55, -1.59], ["Se", -1.66, -1.66, 1.63], ["Zn", 2.82, 2.82, 0.08], ["Zn", -0.11, 2.81, -2.85], ["Zn", 2.81, -0.11, -2.85], ["Zn", -0.11, 2.83, 3.0], ["Zn", 2.83, -0.11, 3.0], ["Zn", 2.83, -3.03, 0.08], ["Zn", -3.03, 2.82, 0.08], ["Zn", -3.03, -0.12, -2.86], ["Zn", -0.12, -3.03, -2.86], ["Zn", -0.08, -2.99, 2.95], ["Zn", -2.99, -0.08, 2.95], ["Zn", -2.99, -2.99, 0.05]]}}}, "notes": {"on all the methods": ["Charges from +2 to 0 were calculated, in a supercell of 64 atoms whose images lie 11.4 Å apart. There, at one mean-value k-point, away from Γ, VASP relaxed 33 defect structures with PBEsol, and then, with r²SCAN, the best at each charge that the defect held. A relaxation stops, often at its first step in the second functional, once it is predicted to gain under 4 meV more in the first or 8 meV in the second (16 after its first step), and that gain is counted. One that runs out of steps may have up to 50 meV left. The size correction (after Kumagai and Oba) uses a static permittivity of 9.2. Of the structures in PBEsol, 12 began from random distortions on the reported site, at charges of +2, +1 and 0. Where PBEsol left other forms near the best there, the lowest few were relaxed in r²SCAN too. That stage found no clearly lower state that is counted. Each of two sites of Zn had its own search through the charges. The numbers here are for the site Zn1, on which the defect costs least in r²SCAN, to within 0.05 eV, at a charge of 0.", "Spin–orbit coupling is left out, and could move a level in the 6p shell of Pb by half an eV or more, though hardly one in its 6s shell. No run was made at a negative charge, since the search stops where PBEsol shows no level of the defect's own for more electrons, so such a state isn't ruled out.", "The levels on the other site are only for information, and are from r²SCAN's energies in the first supercell, counted from HSE06's valence-band top. On Zn2 it costs 0.10 eV more in mid-gap, and has (+2/+1) at 0.43 eV; (+1/0) at 0.97 eV.", "Only the nearest neighbours are listed, so longer bonds may be left out.", "An element's sites are numbered in the order in which the structure lists them.", "Every value leaves out spin–orbit coupling, which in r²SCAN narrows the host's gap by 0.12 eV (6%).", "The host was relaxed with its symmetry kept. On a coarser k-mesh that both codes took, VASP's gap with the supercell's PAW files differs from our DFT code's in HSE06 by −0.019 eV (−0.7%), and in DD-RSH-CAM by −0.023 eV (−0.7%).", "DD-RSH-CAM's share of exact exchange comes from the electronic permittivity in r²SCAN, and wasn't made self-consistent. Fitted to the screening in the random-phase approximation on r²SCAN's bands, its inverse range is 1.22 Å⁻¹.", "The search can still miss a lower structure. In 91 settled defects of a random sample, twelve further random starting structures at each charge that they held lowered the least energy at some Fermi level by over 0.1 eV in 11, in r²SCAN's first supercell. The median of those falls was 0.4 eV (17% of the gap), and the largest 1.9 eV. Counting unstable charges too, 27 of 424 states fell by over 0.1 eV. This record's values include no such further random structures.", "To scale any error here, 0.1 eV is 4% of this crystal's gap in HSE06. The tests and other runs of ours that the methods' notes cite mostly used earlier builds of the programs."], "on r²SCAN": ["Aligned by the mean electrostatic potential, HSE06's valence-band top lies 0.34 eV below r²SCAN's, and its conduction-band bottom 0.20 eV above r²SCAN's, whose gap is 1.95 eV with the supercell's settings. Unless it is said below, a deep level stays put while those edges move, so its depth changes by that edge's shift.", "With r²SCAN, VASP also relaxed the states that are stable or nearly so in a larger supercell, of 128 atoms whose images lie 16.1 Å apart, and corrected them likewise. That changed their energies by +0.09 eV at +2, 0.00 eV at +1 and +0.03 eV at 0. The results include those changes, while the structures and the relaxation that follows a capture are the first cell's. Any other charge takes the change of the nearest one that was repeated. Counting from the valence-band top, the first cell alone gave (+2/+1) at 0.44 eV; (+1/0) at 0.96 eV.", "At a charge of +2, it has 4 Se at 2.66 Å, where Zn had 4 Se at 2.47 Å. At a charge of +1, with one unpaired electron and 86% of the atoms' spin on four Se and one Pb, it has 4 Se at 2.78 Å, where Zn had 4 Se at 2.47 Å. At a charge of 0, it has 4 Se at 2.86 Å, where Zn had 4 Se at 2.47 Å.", "These energies put the crystal 8 meV per atom above its competing phases of other formulas, which is within the functional's error, so it is taken as level with them, which narrows the chemical potentials' range or fixes them.", "Of that relaxation, 0.08 eV is the correction for the cell's size, mostly for the ions' polarisation beyond it. The motion and its forces are only those within the cell. By the forces that set off that motion, the phonons' mean energy is 22 meV, and so the Huang–Rhys factor is 12. That makes the band 0.18 eV wide at half its height in the cold, and 0.28 eV at 300 K. The two states' parabolas cross 1.5 eV up, which is the classical barrier to capture without light. Any error in HSE06's gap passes into these energies. Stiff modes rule the phonons' mean energy, so the Huang–Rhys factor is a lower bound. In our tests of an earlier version of this method in GaN, emission peaks were 0.15 to 0.9 eV too low, or 4 to 26% of its gap.", "With the Fermi level less than 0.02 eV above the valence-band top its energy is below zero, so it would form until it had pushed the Fermi level back.", "HSE06 often makes so wide a gap too narrow, by a few tenths of an eV or, in the widest, by over 2 eV, so levels may lie further from one edge or both than is given, and one just inside the true gap may be missed. The edges' error also passes into the formation energies of charged states, and of those with a shallow or localised carrier.", "The chemical potentials rest on energies at 0 K in r²SCAN, by our DFT code, of the elements, the host and any competing phases, each relaxed within its symmetry and searched for lower magnetic states in small cells. Those phases were picked from lists of known and predicted crystals by earlier calculations and learned potentials' estimates, so one may have been missed. Unmeasured cells that seem to be only the host with a little of the guest weren't counted.", "The formation energy depends only on the difference between the two chemical potentials, and other pairs may give the same."], "on HSE06": ["Our DFT code then relaxed the perfect cell and three of the defect's structures in HSE06, on the same lattice. The perfect cell's atoms hardly moved. The valence-band top and the gap of 2.50 eV are HSE06's by our DFT code for the crystal's own cell, whose atoms were relaxed likewise, but on a k-mesh and with its symmetry kept. That hardly changed the gap.", "At each structure's end our DFT code searched for a lower electronic state, with the net spin free. The atoms were held in that search, so it can miss a state that is lower only once they have moved. For the states that count it found none more than 0.03 eV lower.", "With r²SCAN, VASP also relaxed the states that are stable or nearly so in a larger supercell, of 128 atoms whose images lie 16.1 Å apart, and corrected them likewise. That changed their energies by +0.09 eV at +2, 0.00 eV at +1 and +0.03 eV at 0. HSE06 wasn't run in that cell, and its energies at those charges are given the same changes. Any other charge takes the change of the nearest one that was repeated.", "No negative state was found to be stable in the gap.", "Counting from the valence-band top, the study from r²SCAN's energies, in the same gap, has (+2/+1) at 0.36 eV; (+1/0) at 0.98 eV.", "At a charge of +2, it has 4 Se at 2.65 Å, where Zn had 4 Se at 2.47 Å. At a charge of +1, with one unpaired electron and 80% of the atoms' spin on four Se and one Pb, it has 4 Se at 2.76 Å, where Zn had 4 Se at 2.47 Å. At a charge of 0, it has 4 Se at 2.82 to 2.85 Å, where Zn had 4 Se at 2.47 Å.", "The defect's own relaxation in HSE06 gained 0.02 eV at +2, 0.01 eV at +1 and 0.00 eV at 0.", "The atoms then move, by 2.4 amu^½ Å in mass-weighted distance, and give 0.31 eV to phonons, so the emission peaks at 1.18 eV. Of that relaxation, 0.08 eV is the correction for the cell's size, mostly for the ions' polarisation beyond it. The motion and its forces are only those within the cell. By the forces that set off that motion, the phonons' mean energy is 24 meV, and so the Huang–Rhys factor is 13. That makes the band 0.20 eV wide at half its height in the cold, and 0.31 eV at 300 K. The two states' parabolas cross 1.1 eV up, which is the classical barrier to capture without light. Any error in HSE06's gap passes into these energies. Stiff modes rule the phonons' mean energy, so the Huang–Rhys factor is a lower bound. This hybrid's light, as it's calculated here, wasn't checked against measurement.", "HSE06 often makes so wide a gap too narrow, by a few tenths of an eV or, in the widest, by over 2 eV, so levels may lie further from one edge or both than is given, and one just inside the true gap may be missed."], "on DD-RSH-CAM": ["Our DFT code then relaxed the perfect cell and three of the defect's structures in DD-RSH-CAM, on the same lattice. The perfect cell's atoms moved by up to 0.01 Å, which gained 0.02 eV, and the defect's structures were given the same moves beforehand. The valence-band top and the gap of 3.20 eV are DD-RSH-CAM's by our DFT code for the crystal's own cell, whose atoms were relaxed likewise, but on a k-mesh and with its symmetry kept. That hardly changed the gap. DD-RSH-CAM's share of exact exchange falls from 100% at short range to 16% at long range, which is the inverse of the crystal's electronic permittivity, and is half way between at 0.4 Å.", "At each structure's end our DFT code searched for a lower electronic state, with the net spin free. The atoms were held in that search, so it can miss a state that is lower only once they have moved. For the states that count it found none more than 0.03 eV lower.", "With r²SCAN, VASP also relaxed the states that are stable or nearly so in a larger supercell, of 128 atoms whose images lie 16.1 Å apart, and corrected them likewise. That changed their energies by +0.09 eV at +2, 0.00 eV at +1 and +0.03 eV at 0. DD-RSH-CAM wasn't run in that cell, and its energies at those charges are given the same changes. Any other charge takes the change of the nearest one that was repeated.", "As the Fermi level rises through the gap, the defect's charge goes from +2 to +1, then 0. (+2/+1) lies 0.82 eV above the valence-band top and 2.38 eV below the conduction-band bottom. (+1/0) lies 1.40 eV above the valence-band top and 1.80 eV below the conduction-band bottom. No negative state was found to be stable in the gap.", "Counting from the valence-band top, the study from r²SCAN's energies, in HSE06's gap of 2.5 eV, has (+2/+1) at 0.36 eV; (+1/0) at 0.98 eV.", "At a charge of +2, it has 4 Se at 2.63 Å, where Zn had 4 Se at 2.47 Å. At a charge of +1, with one unpaired electron and 82% of the atoms' spin on four Se and one Pb, it has 4 Se at 2.75 Å, where Zn had 4 Se at 2.47 Å. At a charge of 0, it has 4 Se at 2.84 Å, where Zn had 4 Se at 2.47 Å.", "The defect's own relaxation in DD-RSH-CAM gained 0.04 eV at +2, 0.02 eV at +1 and 0.01 eV at 0.", "At a charge of +1 the defect can capture an electron from the conduction-band bottom, which frees 1.80 eV. Of that relaxation, 0.08 eV is the correction for the cell's size, mostly for the ions' polarisation beyond it. The motion and its forces are only those within the cell. By the forces that set off that motion, the phonons' mean energy is 24 meV, and so the Huang–Rhys factor is 13. That makes the band 0.20 eV wide at half its height in the cold, and 0.31 eV at 300 K. The two states' parabolas cross 1.8 eV up, which is the classical barrier to capture without light. Any error in DD-RSH-CAM's gap passes into these energies. Stiff modes rule the phonons' mean energy, so the Huang–Rhys factor is a lower bound. This hybrid's light, as it's calculated here, wasn't checked against measurement."]}, "run_times": ["HSE06 single point, with a search for lower states, in our DFT code, 2 runs (64 atoms): 96 to 235 s each on 8 vCPUs (AMD EPYC).", "HSE06 relaxation, with a search for lower states, in our DFT code, 5 runs (64 atoms): 91 to 1,519 s each on 8 vCPUs (AMD EPYC, Intel Xeon).", "HSE06 band edges of the host in our DFT code (16 atoms): 20 s on 16 vCPUs (AMD EPYC).", "HSE06 relaxation of the host's own cell in our DFT code (16 atoms): 105 s on 8 vCPUs (Intel Xeon).", "HSE06 band edges of the host in our DFT code (16 atoms): 64 s on 8 vCPUs (AMD EPYC).", "DD-RSH-CAM single point, with a search for lower states, in our DFT code, 2 runs (64 atoms): 280 s each on 8 vCPUs (AMD EPYC, Intel Xeon).", "DD-RSH-CAM relaxation, with a search for lower states, in our DFT code, 5 runs (64 atoms): 210 to 1,265 s each on 8 vCPUs (AMD EPYC, Intel Xeon).", "DD-RSH-CAM band edges of the host in our DFT code (16 atoms): 48 s on 16 vCPUs (AMD EPYC).", "DD-RSH-CAM relaxation of the host's own cell in our DFT code (16 atoms): 224 s on 8 vCPUs (Intel Xeon).", "DD-RSH-CAM band edges of the host in our DFT code (16 atoms): 260 s on 8 vCPUs (Intel Xeon).", "HSE06 single point of a reference in our DFT code, 2 runs (1 to 2 atoms): 15 s each on 8 vCPUs (AMD EPYC).", "r²SCAN single point, with a search for lower states, in our DFT code, 4 runs (64 atoms): 57 to 406 s each on 8 vCPUs (AMD EPYC, Intel Xeon).", "r²SCAN single point of a reference in our DFT code, 2 runs (1 to 2 atoms): 4 s each on 8 vCPUs (AMD EPYC).", "G₀W₀ of the host in our DFT code (16 atoms): 23 s on 16 vCPUs (AMD EPYC).", "G₀W₀ of a doped supercell in our DFT code, 2 runs (64 atoms): 91 to 97 s each on 16 vCPUs (AMD EPYC)."]}